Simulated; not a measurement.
{"formula": "TiNbPd", "space_group": "P-3m1", "property": "electric field gradients and quadrupole couplings", "method": {"name": "r²SCAN", "program": "our DFT code", "known_error": "In our tests on 74 crystals, 83 quadrupole couplings of various elements lay typically 10% from the measured ones, and within 25% four times in five, though small ones can be far off."}, "notes": ["The gradients are for atoms at rest. Vzz is the tensor's principal value of largest size. A coupling is the size of eQVzz/h, for the isotope's tabulated quadrupole moment Q (Stone, IAEA, INDC(NDS)-0833, 2021).", "The gradient at Pd is what is left of large parts that cancel. In our repeats of gradients over 0.3 × 10²¹ V/m² that passed our other checks, our DFT code's and VASP's sizes differed by over a quarter at 3 of 36 sites of Pd and 12 of 55 of Pt."], "caution": "Some of these results are doubtful; see the notes after them.", "structure": {"cell": {"a": 4.42, "c": 5.697}, "sites": [["Ti", "2c", 0, 0, 0.2442], ["Nb", "2d", "1/3", "2/3", 0.4052], ["Pd", "2d", "1/3", "2/3", 0.9011]], "relaxed_in": "r²SCAN", "starting_structure": "a calculated one from the Alexandria database"}, "values": {"sites": {"Ti": {"Vzz_1e21_V_per_m2": 0.71, "asymmetry": 0.0, "isotope": "49Ti", "quadrupole_coupling_size_MHz": 4.23, "highest_NQR_line_MHz": 0.905}, "Nb": {"Vzz_1e21_V_per_m2": -5.85, "asymmetry": 0.0, "Vzz_axis": "along c (towards a neighbouring Pd)", "isotope": "93Nb", "quadrupole_coupling_size_MHz": 45.2, "highest_NQR_line_MHz": 7.54}, "Pd": {"Vzz_1e21_V_per_m2": -0.09, "asymmetry": 0.0, "isotope": "105Pd", "quadrupole_coupling_size_MHz": 1.36, "highest_NQR_line_MHz": 0.408}}}, "ground_state": {"method": "r²SCAN", "program": "our DFT code", "energy_above_hull_meV_per_atom": 67, "magnetic_order": "none"}, "notes_on_the_results": {"notes": ["By Löwdin's projections, Nb's d orbitals hold 4.52 electrons, and dxy + dx²−y² − (dxz + dyz)/2 − dz² is +0.17, with z along the axis of Vzz. These counts move charge from anions to cations, so they compare only between sites with like neighbours, and to about 0.03 electron. A positive imbalance makes Vzz more positive, but uneven p orbitals, which aren't counted, often outweigh it.", "At Ti and Pd, a coarser mesh of k-points may change the gradient by up to a quarter, or by 0.04 × 10²¹ V/m² where it is small."]}, "run_times": {"this_property": ["Our DFT code, r²SCAN single point with electric field gradients (6 atoms, 4,500 k-points): 11 s on 16 vCPUs (AMD EPYC).", "Our DFT code, r²SCAN single point with electric field gradients (6 atoms, 2,304 k-points): 24 s on 4 vCPUs (Intel Xeon).", "Our DFT code, r²SCAN single point (6 atoms, 972 k-points): 16 s on 4 vCPUs (Intel Xeon).", "Together these used 5.6 vCPU-minutes."]}}